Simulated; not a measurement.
{"property": "capture of carriers at a defect's level", "host": "monoclinic HfO₂", "formula": "HfO2", "space_group": "P2_1/c", "defect": "Ba on a site of Hf next to N on a site of O", "symbol": "Ba_Hf–N_O", "level": "(-2/-3)", "lies_on": "site 1 of O's 2 kinds (4 Hf at a mean 2.20 Å in the crystal)", "method": "Every value is calculated by DFT, and not measured, in our plane-wave PAW DFT code. Each is under its method's name: the screened hybrid HSE06; DD-r²SCAN, which is r²SCAN with a share of 1/ε∞ = 0.22 of unscreened exact exchange; the middle-range hybrid HISS; or plain r²SCAN, whose gap is too narrow. The cell has 144 sites, on r²SCAN's lattice, with one mean-value k-point and smooth cutoffs centred on 510 eV (HSE06 and HISS) and 540 eV (DD-r²SCAN and r²SCAN). Each charge's start came from a search of many sites, shapes and spins in r²SCAN and HSE06, on an earlier build. HSE06 relaxed those starts. To find two states that a downhill path joins, one charge's structure is then given the other charge and relaxed. Each method relaxed both states at those spins, and followed each along the line through the minima, with closed shells kept unpolarised. Lower electronic states were searched for at both minima's structures, and not at the other points. The points take a looser SCF tolerance than the default, which moved a test's energy by under 0.2 meV. Where the carrier leaves its orbital on the defect, the difference of the two curves is extended as a straight line. Levels have Kumagai and Oba's correction (Phys. Rev. B 89, 195205), and count from that method's own band edges. The ions beyond the cell are added, as a second vibration that a point charge displaces, to the relaxation energies, Huang–Rhys factors, light, barriers and cross-sections. Cross-sections follow Alkauskas, Yan and Van de Walle (Phys. Rev. B 90, 075202), on each method's anharmonic curves. All take HSE06's electron–phonon coupling with the bands within 26 meV of the edge, uncorrected for the cell's charge, and a point charge's Sommerfeld factor at HSE06's harmonic mean mass. That analysis is by our own code. There is no spin–orbit coupling, dispersion term, vibrational entropy or narrowing of the gap by vibrations.", "lab_check": {"result": "This kind missed most of the marks that were set before it was compared with measurements. Only its levels passed. The figures are HSE06's, mostly for Si, Ge and GaN, and no gate oxide or silicon nitride was checked.", "levels": "Passed in HSE06 and DD-r²SCAN, and missed in the other two. 55 of 57 were found, and missed by 0.13 eV on average (10% of the gap), and by up to 0.67. DD-r²SCAN's missed by 0.13, HISS's by 0.18 and r²SCAN's by 0.28. Differences within a host missed by 0.14 eV, which is 90% of their mean size, though those over 0.2 eV had the right sign in 93% of pairs. The only three in oxides (Ga₂O₃ and ZnO) were all about 0.4 eV too shallow (34 to 71% of their depth). HSE06's gaps of GaN and AlN are 8% too narrow, and the other hybrids' 5 to 16% too wide. Oxides' gaps may be further off.", "relaxation_energies": "Missed. 20 were too large by 0.17 eV on average (53% of the measured mean), as an offset and not a factor, and the other hybrids' were larger still. In GaN about 0.07 eV of that comes from how the measured ones are defined. Changes within a host were good to 28%, and those over 0.1 eV had the right sign in 96% of pairs. Ten phonon energies were 37% too low, largely as they leave out the ions beyond the cell.", "light": "Missed. All 16 energies were too low, by 0.45 eV on average (17%; DD-r²SCAN's missed by 12% and HISS's by 11%) and by up to 1.3 in ZnO, though changes over 0.2 eV within a host all had the right sign. Ten widths in GaN were within 11% on average, but their order was unreliable.", "cross_sections": "Missed badly. 30 of 44 got a value. The 16 that release under three times their relaxation energy were off by a median factor of 10, and by up to 10⁵. The other 14 were off by a median factor of about 6,000, and by up to 10¹⁰ or more, nearly all too low, as were all 7 at attractive centres.", "barriers": "Missed. The cross-sections' own had a value for only 11, which missed by 0.02 eV on average, or as much as their size. Of the 16 classical barriers on the curves, 8 were under 0.1 eV, and the rest were 0.12 to 2.3 eV. So a high barrier or a small cross-section here doesn't show that the real capture is slow."}, "known_error": "A random sample, of 69 levels of 25 defects, was repeated in HSE06 in a cell about twice as large, at one k-point. In gaps over 2 eV the levels moved by 0.3% of the gap on average, the relaxation energies by 1.5% of their mean and the barriers by 5% of theirs. In narrower gaps those were 1.3%, 7% and 27%, the last mostly in a few cases. Cross-sections typically moved under twofold, but at worst by over 10⁵ (in Ge). By the later, fuller set of those repeats, about one in nine distances between the minima, and one in seven Huang–Rhys factors, moved by 10% or more. Searching 26 crossings in all coordinates changed their barriers by about 20% of their mean, and lowered 5 by over 0.1 eV. In a small cell, VASP's HSE06 repeated 172 sums of the two relaxation energies to 0.3% of their mean in the wider gaps, and to 0.5% in the narrower. In one more it ended in another electronic state, and was 55% higher. A barrier that rests on an extended curve is rough. Searching 61 defects again, with three times the random moves, found a lower state at 7 of their 183 stable charges (4%).", "definitions": "Q is the mass-weighted distance along the straight line from the higher charge's minimum (x = 0) to the lower's (x = 1). A charge's relaxation energy is its energy at the other's structure above its own minimum. Its phonon energy is from the cell's curvature along Q about that minimum, and its Huang–Rhys factor counts the phonons in its relaxation. A barrier on the curves is the least classical energy at which the two states meet, with the carrier at its band's edge. Tunnelling or a crossing off the line can make a real activation energy far lower, and a repulsive centre's field adds to it. Marcus's is (released − λ)²/4λ, for the mean relaxation energy λ, where the two are within twofold. A capture is inverted if it releases more than the final charge's relaxation energy. Light's energies are vertical ones, between the level and that band's edge. They're given where they lie in the gap and both charges keep the carrier on the defect, and don't show that it glows. A width is at half height, for a Gaussian. It takes one vibration along the line for all those in the cell, and so is narrower than they would give wherever soft and stiff ones both take part. A cross-section is for direct capture by many phonons alone, into one final structure, and is the coefficient over √(3kT/m), with the density-of-states mass. It leaves out capture through excited or hydrogen-like states, other vibrations, Auger capture and light, so a real one can be far larger. The carrier is taken to be in its band, though many oxides trap holes by themselves. A host's atom between the sites, with an empty site beside it, has sometimes just swung aside by about 1 Å, with its bonds whole. A small v is a vacancy.", "notes_with_values_in_HSE06_unless_they_name_another_method": ["In this host HSE06 traps a hole with no defect, about 0.11 eV from its band's edge. So a defect binds one only by as much as its level is deeper than that.", "Some of these results are doubtful; see the notes after them."], "band_gap_eV": {"HSE06": 5.72, "DD-r²SCAN": 6.58, "HISS": 6.58, "r²SCAN": 4.59}, "level_above_valence_band_eV": {"HSE06": 2.89, "DD-r²SCAN": 3.44, "HISS": 3.6, "r²SCAN": 2.14}, "distance_between_the_minima_u½Å": {"HSE06": 3.55, "DD-r²SCAN": 3.59, "HISS": 3.56, "r²SCAN": 3.51}, "longest_move_of_an_atom_Å": {"HSE06": 0.2, "DD-r²SCAN": 0.2, "HISS": 0.19, "r²SCAN": 0.2}, "part_of_each_relaxation_energy_from_ions_beyond_the_cell_eV": 0.28, "states": [{"charge": -2, "net_spin_μB": 1, "structure_in_HSE06": "One Ba lies on a 7-fold site of Hf, with 6 O at 2.33 to 2.57 Å and 1 N at 2.48 Å. One N lies on a 4-fold site of O, with 3 Hf at 2.16 to 2.22 Å, 1 Ba at 2.48 Å and 5 O at 2.57 to 2.78 Å. Those two atoms are 2.48 Å apart.", "relaxation_energy_eV": {"HSE06": 1.11, "DD-r²SCAN": 1.17, "HISS": 1.22, "r²SCAN": 1.0}, "phonon_energy_meV": {"HSE06": 23, "DD-r²SCAN": 23, "HISS": 24, "r²SCAN": 22}, "Huang_Rhys_factor": {"HSE06": 39.0, "DD-r²SCAN": 41.0, "HISS": 42.0, "r²SCAN": 36.0}}, {"charge": -3, "net_spin_μB": 0, "structure_in_HSE06": "One Ba lies on a 7-fold site of Hf, with 6 O at 2.35 to 2.59 Å and 1 N at 2.55 Å. One N lies on a 4-fold site of O, with 3 Hf at 2.06 to 2.09 Å, 1 Ba at 2.55 Å and 1 O at 2.62 Å. Those two atoms are 2.55 Å apart.", "relaxation_energy_eV": {"HSE06": 1.11, "DD-r²SCAN": 1.16, "HISS": 1.19, "r²SCAN": 1.05}, "phonon_energy_meV": {"HSE06": 25, "DD-r²SCAN": 25, "HISS": 26, "r²SCAN": 24}, "Huang_Rhys_factor": {"HSE06": 37.0, "DD-r²SCAN": 39.0, "HISS": 39.0, "r²SCAN": 35.0}}], "electron_capture": {"reaction": "Ba_Hf–N_O(-2) + e⁻ → Ba_Hf–N_O(-3)", "centre": "repulsive", "energy_released_eV": {"HSE06": 2.83, "DD-r²SCAN": 3.14, "HISS": 2.97, "r²SCAN": 2.44}, "Marcus's_barrier_eV": {"HSE06": 0.66, "DD-r²SCAN": 0.84, "HISS": 0.65, "r²SCAN": 0.49}, "emitted_light_eV": {"HSE06": 1.72, "DD-r²SCAN": 1.98, "HISS": 1.78, "r²SCAN": 1.4}, "its_width_at_0_K_eV": {"HSE06": 0.48, "DD-r²SCAN": 0.49, "HISS": 0.5, "r²SCAN": 0.47}, "absorbed_light_that_frees_the_carrier_eV": {"HSE06": 3.95, "DD-r²SCAN": 4.31, "HISS": 4.19, "r²SCAN": 3.45}, "direct_multiphonon_cross_section_at_300_K_cm²": {"HSE06": "under 1e-24", "DD-r²SCAN": "under 1e-24", "HISS": "under 1e-24", "r²SCAN": 1.2e-23}, "in_HSE06": {"coupling_eV_per_u½Å": 0.014, "coupling_taken_at": "Ba_Hf–N_O(-3)", "Sommerfeld_factor_at_300_K": 0.00016}}, "hole_capture": {"reaction": "Ba_Hf–N_O(-3) + h⁺ → Ba_Hf–N_O(-2)", "centre": "attractive", "energy_released_eV": {"HSE06": 2.89, "DD-r²SCAN": 3.44, "HISS": 3.6, "r²SCAN": 2.14}, "barrier_rests_on_an_extended_curve_in": "HSE06, DD-r²SCAN, HISS and r²SCAN", "Marcus's_barrier_eV": {"HSE06": 0.7, "DD-r²SCAN": 1.12, "HISS": 1.19, "r²SCAN": 0.3}, "emitted_light_eV": {"HSE06": 1.77, "DD-r²SCAN": 2.27, "HISS": 2.39, "r²SCAN": 1.14}, "its_width_at_0_K_eV": {"HSE06": 0.49, "DD-r²SCAN": 0.5, "HISS": 0.51, "r²SCAN": 0.46}, "absorbed_light_that_frees_the_carrier_eV": {"HSE06": 4.0, "DD-r²SCAN": 4.6, "HISS": 4.79, "r²SCAN": 3.19}, "doubts_on_the_cross_section": "An attractive centre often captures much faster through its hydrogen-like states.", "direct_multiphonon_cross_section_at_300_K_cm²": {"HSE06": 3.5e-22, "DD-r²SCAN": "under 1e-24", "HISS": "under 1e-24", "r²SCAN": 1.6e-18}, "in_HSE06": {"coupling_eV_per_u½Å": 0.0026, "coupling_taken_at": "Ba_Hf–N_O(-2)", "Sommerfeld_factor_at_300_K": 45.0, "coefficient_at_300_K_cm³_per_s": 2.3e-15, "cross_section_cm²": {"150 K": 2.9e-23, "450 K": 4.5e-21}, "its_activation_energy_near_300_K_eV": 0.14}}, "agreement_between_methods": {"the_level_lies": {"in the gap's upper half": "HSE06, DD-r²SCAN and HISS", "in the gap's lower half": "r²SCAN"}, "the_lower_barrier_on_the_curves_is": {"the electron's": "HSE06, DD-r²SCAN and HISS", "neither, within 0.05 eV or both too high": "r²SCAN"}, "the_electron's_capture_is": {"inverted": "HSE06, DD-r²SCAN, HISS and r²SCAN"}, "the_hole's_capture_is": {"inverted": "HSE06, DD-r²SCAN, HISS and r²SCAN"}, "range_of_λ_among_the_hybrids_as_percent_of_its_mean": 8}, "atoms_in_HSE06": {"orbital_that_takes_the_carrier": "By Löwdin's projections at x = 0.5 and one k-point, which can make like atoms differ, it has 64% on N1 (mostly p) and 7% on Ba1 (mostly p), and 1% on the half of the atoms that is furthest from the defect.", "bonds_and_near_distances_that_change_most_Å_from_-2_to_-3": ["Hf2–N1 2.217 → 2.083", "Hf3–N1 2.220 → 2.088", "Hf1–N1 2.162 → 2.058", "Hf2–O12 2.064 → 2.164", "Hf3–O11 2.078 → 2.161", "O10–Hf2 2.250 → 2.327"], "columns": "atom | place at x = 0, in Å from the defect's middle | move to x = 1, in Å | moments at x = 0 and 1, in μB | Bader charges likewise", "nearest_atoms": ["Ba1 | 0.67 -0.62 0.84 | 0.02 -0.06 0.06 | 0.09 0.00 | 1.54 1.51", "N1 | -0.67 0.62 -0.84 | 0.02 0.01 0.01 | 0.70 0.00 | -1.33 -1.76", "Hf2 | -1.59 2.07 0.56 | 0.05 -0.09 -0.08 | 0.02 0.00 | 2.73 2.71", "Hf3 | 1.08 1.70 -1.67 | -0.08 -0.05 0.05 | 0.02 0.00 | 2.72 2.69", "O1 | 2.68 -1.66 1.37 | 0.15 0.11 -0.07 | 0.02 0.00 | -1.34 -1.35", "O2 | 1.80 1.34 0.20 | 0.02 -0.04 0.03 | 0.01 0.00 | -1.33 -1.33", "O3 | -0.25 -2.24 -0.69 | -0.01 0.00 0.00 | 0.00 0.00 | -1.39 -1.39", "O4 | 1.42 0.15 3.14 | 0.03 0.01 0.03 | 0.00 0.00 | -1.34 -1.34", "O5 | -0.68 -2.25 2.25 | -0.04 -0.02 0.02 | 0.00 0.00 | -1.39 -1.39", "O6 | -0.08 0.61 -3.34 | 0.02 -0.02 -0.04 | 0.03 0.00 | -1.40 -1.40", "O7 | -1.13 0.72 2.10 | 0.01 -0.01 0.02 | 0.00 0.00 | -1.40 -1.40", "O8 | -0.05 3.27 -0.46 | 0.01 0.01 -0.01 | 0.00 0.00 | -1.41 -1.41", "O9 | -2.37 2.74 -1.35 | -0.06 0.06 0.00 | 0.03 0.00 | -1.35 -1.36", "O10 | -0.43 3.15 2.16 | 0.03 -0.01 -0.01 | 0.00 0.00 | -1.41 -1.42", "O11 | 2.87 2.75 -1.47 | -0.02 0.01 0.03 | 0.00 0.00 | -1.36 -1.36", "O12 | -2.79 3.61 1.25 | 0.01 -0.02 0.00 | 0.00 0.00 | -1.36 -1.37"]}, "curves_in_HSE06": {"columns": "x | Q in u½Å | the cell's energy in eV above its own minimum, of Ba_Hf–N_O(-2) | of Ba_Hf–N_O(-3). Brackets mark a point that the curve leaves out, as one charge's electrons are changing their state there or before it, and a dash one that wasn't obtained.", "points": ["-1.83 | -6.50 | 2.603 | 5.941", "-1.34 | -4.76 | 1.399 | 4.169", "-0.87 | -3.10 | 0.596 | 2.742", "-0.42 | -1.47 | 0.136 | 1.614", "0.00 | 0.00 | 0.000 | 0.831", "0.25 | 0.89 | 0.050 | 0.477", "0.50 | 1.77 | 0.204 | 0.216", "0.75 | 2.66 | 0.463 | 0.055", "1.00 | 3.55 | 0.830 | 0.000", "1.40 | 4.97 | 1.639 | 0.150", "1.79 | 6.36 | (2.594) | 0.615", "2.18 | 7.73 | – | 1.418", "2.57 | 9.11 | – | 2.621"]}, "host_crystal": {"primitive_cell_Å": ["5.1136 0.0000 -0.0068", "0.0000 5.1816 0.0000", "-0.8647 0.0000 5.2237"], "supercell_matrix": [[-1, 2, -1], [1, 2, 1], [2, -1, -1]], "nearest_image_Å": 12.4, "means_over_directions_in_r²SCAN": {"optical_permittivity": 4.55, "static_permittivity": 17.6, "mean_longitudinal_optical_phonon_meV": 83}, "masses_of_one_band_and_valley_in_HSE06": {"electron": {"density_of_states": 1.6, "harmonic_mean": 1.3}, "hole": {"density_of_states": 3.1, "harmonic_mean": 2.7}}}, "notes_on_the_results": {"notes_with_values_in_HSE06_unless_they_name_another_method": ["Ba_Hf–N_O(-2) is never the lowest charge (a negative U), by at least 0.34 eV: -1 and -3 are equal at 3.17 eV from the valence band's edge, though their lowest states and its own aren't all on one kind of site.", "This Ba_Hf–N_O(-3) lies 0.06 eV above the lowest that was found at that charge, and so is metastable. The level between the two charges' lowest states is at 2.82 eV from the valence band's edge.", "In the search for starts this pair at -3 lay above its separated parts at every Fermi level, so there it isn't bound, and would last only while they can't move."]}, "run_times": ["HSE06 relaxation and search for lower electronic states in our DFT code, 4 runs (144 atoms): 32 to 46 s each on one H100.", "HSE06 in our DFT code: both charges' relaxations, the points of both curves, and the searches for lower electronic states (144 atoms): 235 s on one H100.", "HSE06 relaxation of the perfect supercell, and band edges in the primitive cell, in our DFT code (144 atoms): 19 s on one H200.", "HSE06 electron–phonon couplings with the band edges in our DFT code (144 atoms): 166 s on one H100.", "DD-r²SCAN in our DFT code: both charges' relaxations, the points of both curves, and the searches for lower electronic states (144 atoms): 282 s on one H100.", "DD-r²SCAN relaxation of the perfect supercell, and band edges in the primitive cell, in our DFT code (144 atoms): 17 s on one H200.", "HISS in our DFT code: both charges' relaxations, the points of both curves, and the searches for lower electronic states (144 atoms): 309 s on one H100.", "HISS relaxation of the perfect supercell, and band edges in the primitive cell, in our DFT code (144 atoms): 49 s on one H200.", "r²SCAN in our DFT code: both charges' relaxations, the points of both curves, and the searches for lower electronic states (144 atoms): 1,282 s on 32 vCPUs (AMD EPYC 9755).", "r²SCAN relaxation of the perfect supercell, and band edges in the primitive cell, in our DFT code (144 atoms): 20 s on 32 vCPUs (AMD EPYC)."]}